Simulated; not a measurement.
{"formula": "CaCuN", "space_group": "P4_2/mmc", "property": "point defect", "of": {"defect": "interstitial H"}, "method": {"name": "HSE06 supercell at one k-point, with the atoms held where r²SCAN left them after a search in PBEsol, and corrected for its size", "program": "VASP 6.6.1, with our DFT code for the band gap and the permittivities, and pydefect 0.10.1 for the correction", "known_error": "Hydrogen's levels were 0.09 eV from measured ones on average in eight semiconductors."}, "notes": ["Only its likeliest places were calculated, so a lower one may have been missed. Only the nearest neighbours are listed, so longer bonds may be left out."], "caution": "Some of these results are doubtful; see the notes after them.", "structure": {"cell": {"a": 3.667, "c": 6.755}, "sites": [["Ca", "2e", 0, 0, 0.25], ["Cu", "2b", 0.5, 0.5, 0], ["N", "2c", 0, 0.5, 0]], "relaxed_in": "r²SCAN", "starting_structure": "a calculated one from the Alexandria database"}, "values": {"host_band_gap_eV": 1.38, "stable_charges": [1, -1], "transition_levels": [{"charges": "+1/-1", "above_valence_band_eV": 1.12, "below_conduction_band_eV": 0.26}]}, "ground_state": {"method": "r²SCAN", "program": "our DFT code", "energy_above_hull_meV_per_atom": 0, "magnetic_order": "none"}, "notes_on_the_results": {"notes": ["Charges from +1 to −1 were calculated, in a supercell of 48 atoms whose images lie 10.0 Å apart. There, at one mean-value k-point, away from Γ, VASP relaxed eleven defect structures with PBEsol, and then, with r²SCAN, the best at each charge that the defect held. A relaxation stops, often at its first step in the second functional, once it is predicted to gain under 4 meV more in the first or 8 meV in the second, and that gain is counted. One that runs out of steps may have up to 50 meV left. The size correction (after Kumagai and Oba) uses a static permittivity of 12.2 to 17.6 by axis, from our DFT code's perturbation theory with r²SCAN. That functional gives this crystal a direct gap of only 0.51 eV, so the permittivity is a rough one, from a coarse k-mesh that avoids the points of high symmetry.", "VASP then ran HSE06 on three of the defect's structures and on the perfect cell, with the atoms held. Those are the states that were stable in r²SCAN or might become so, and the hybrid hasn't tested any other charge. The valence-band top is the perfect cell's highest level, moved by r²SCAN's step from its k-point to the true top, and the gap of 1.4 eV is HSE06's by our DFT code.", "As the Fermi level rises through the gap, the defect's charge goes from +1 to −1. (+1/−1) lies 1.12 eV above the valence-band top and 0.26 eV below the conduction-band bottom. It takes more than one electron at once (negative U), and there the charge 0 lies 0.25 eV higher by a hydrogen-like estimate.", "Counting from the valence-band top, the study from r²SCAN's energies, in the same gap, has (+1/−1) at 1.02 eV.", "At a charge of +1, it has 1 N at 1.05 Å. At a charge of −1, it has 2 Cu at 1.80 Å and 4 Ca at 2.43 Å.", "The remaining notes are on the crystal's structure and ground state.", "In r²SCAN, a gap as narrow as this crystal's is often half the real one, or less."]}, "run_times": {"this_property": ["Our DFT code, r²SCAN single point (6 atoms, 100 k-points): 5 s on 4 vCPUs (Intel Xeon).", "Our DFT code, HSE06 single point with band energies (6 atoms, 216 k-points, bands at 2 k-points): 54 s on 16 vCPUs (Intel Xeon).", "Our DFT code, r²SCAN single point with band energies (6 atoms, 216 k-points, bands at 4 k-points): 5 s on 4 vCPUs (Intel Xeon).", "Our DFT code, r²SCAN DFPT permittivity and Born charges with their ground state (6 atoms, 108 k-points): 2.1 min on 4 vCPUs (Intel Xeon).", "Our DFT code, r²SCAN DFPT Γ-point phonons with their ground state (6 atoms, 108 k-points): 4.4 min on 4 vCPUs (Intel Xeon).", "pydefect, finite-size charge corrections, 13 runs: 1 to 3 s each on 4 vCPUs (AMD EPYC), summing to 30 s.", "Its runs, timed or not, include those on the perfect crystal, and the semilocal search for the defect's structures."]}}